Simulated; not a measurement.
{"property": "capture of carriers at a defect's level", "host": "4H-SiC", "formula": "SiC", "space_group": "P6_3mc", "defect": "P on a site of C next to S on a site of C", "symbol": "P_C–S_C", "level": "(+3/+2)", "lies_on": "the hexagonal site of C and the quasi-cubic site of C", "series": ["Capture at the levels of P_C–S_C in 4H-SiC", "Capture at the (+3/+2) level of P_C in 4H-SiC, alone and with a neighbouring defect", "Capture at the (+3/+2) level of S_C in 4H-SiC, alone and with a neighbouring defect"], "method": "Every value is calculated by DFT, and not measured, in our plane-wave PAW DFT code. Each is under its method's name: the screened hybrid HSE06; DD-r²SCAN, which is r²SCAN with a share of 1/ε∞ = 0.151 of unscreened exact exchange; the middle-range hybrid HISS; or plain r²SCAN, whose gap is too narrow. The cell has 160 sites, on r²SCAN's lattice, with a shifted 2×2×2 k-mesh and smooth cutoffs centred on 390 eV (HSE06, DD-r²SCAN, HISS and r²SCAN). Each charge's start came from a search of many sites, shapes and spins in r²SCAN and HSE06, on an earlier build. HSE06 relaxed those starts. To find two states that a downhill path joins, one charge's structure is then given the other charge and relaxed. Each method relaxed both states at those spins, and followed each along the line through the minima, with closed shells kept unpolarised. Lower electronic states were searched for at both minima's structures, and not at the other points. The points take a looser SCF tolerance than the default, which moved a test's energy by under 0.2 meV. Where the carrier leaves its orbital on the defect, the difference of the two curves is extended as a straight line. Levels have Kumagai and Oba's correction (Phys. Rev. B 89, 195205), and count from that method's own band edges. The ions beyond the cell are added, as a second vibration that a point charge displaces, to the relaxation energies, Huang–Rhys factors, light, barriers and cross-sections. Cross-sections follow Alkauskas, Yan and Van de Walle (Phys. Rev. B 90, 075202), on each method's anharmonic curves. All take HSE06's electron–phonon coupling with the bands within 26 meV of the edge, uncorrected for the cell's charge, and a point charge's Sommerfeld factor at HSE06's harmonic mean mass. That analysis is by our own code. There is no spin–orbit coupling, dispersion term, vibrational entropy or narrowing of the gap by vibrations.", "lab_check": {"result": "This kind missed most of the marks that were set before it was compared with measurements. Only its levels passed. The figures are HSE06's, mostly for Si, Ge and GaN, and no gate oxide or silicon nitride was checked.", "levels": "Passed in HSE06 and DD-r²SCAN, and missed in the other two. 55 of 57 were found, and missed by 0.13 eV on average (10% of the gap), and by up to 0.67. DD-r²SCAN's missed by 0.13, HISS's by 0.18 and r²SCAN's by 0.28. Differences within a host missed by 0.14 eV, which is 90% of their mean size, though those over 0.2 eV had the right sign in 93% of pairs. The only three in oxides (Ga₂O₃ and ZnO) were all about 0.4 eV too shallow (34 to 71% of their depth). HSE06's gaps of GaN and AlN are 8% too narrow, and the other hybrids' 5 to 16% too wide. Oxides' gaps may be further off.", "relaxation_energies": "Missed. 20 were too large by 0.17 eV on average (53% of the measured mean), as an offset and not a factor, and the other hybrids' were larger still. In GaN about 0.07 eV of that comes from how the measured ones are defined. Changes within a host were good to 28%, and those over 0.1 eV had the right sign in 96% of pairs. Ten phonon energies were 37% too low, largely as they leave out the ions beyond the cell.", "light": "Missed. All 16 energies were too low, by 0.45 eV on average (17%; DD-r²SCAN's missed by 12% and HISS's by 11%) and by up to 1.3 in ZnO, though changes over 0.2 eV within a host all had the right sign. Ten widths in GaN were within 11% on average, but their order was unreliable.", "cross_sections": "Missed badly. 30 of 44 got a value. The 16 that release under three times their relaxation energy were off by a median factor of 10, and by up to 10⁵. The other 14 were off by a median factor of about 6,000, and by up to 10¹⁰ or more, nearly all too low, as were all 7 at attractive centres.", "barriers": "Missed. The cross-sections' own had a value for only 11, which missed by 0.02 eV on average, or as much as their size. Of the 16 classical barriers on the curves, 8 were under 0.1 eV, and the rest were 0.12 to 2.3 eV. So a high barrier or a small cross-section here doesn't show that the real capture is slow."}, "known_error": "A random sample, of 69 levels of 25 defects, was repeated in HSE06 in a cell about twice as large, at one k-point. In gaps over 2 eV the levels moved by 0.3% of the gap on average, the relaxation energies by 1.5% of their mean and the barriers by 5% of theirs. In narrower gaps those were 1.3%, 7% and 27%, the last mostly in a few cases. Cross-sections typically moved under twofold, but at worst by over 10⁵ (in Ge). By the later, fuller set of those repeats, about one in nine distances between the minima, and one in seven Huang–Rhys factors, moved by 10% or more. Searching 26 crossings in all coordinates changed their barriers by about 20% of their mean, and lowered 5 by over 0.1 eV. In a small cell, VASP's HSE06 repeated 172 sums of the two relaxation energies to 0.3% of their mean in the wider gaps, and to 0.5% in the narrower. In one more it ended in another electronic state, and was 55% higher. A barrier that rests on an extended curve is rough. Searching 61 defects again, with three times the random moves, found a lower state at 7 of their 183 stable charges (4%).", "definitions": "Q is the mass-weighted distance along the straight line from the higher charge's minimum (x = 0) to the lower's (x = 1). A charge's relaxation energy is its energy at the other's structure above its own minimum. Its phonon energy is from the cell's curvature along Q about that minimum, and its Huang–Rhys factor counts the phonons in its relaxation. A barrier on the curves is the least classical energy at which the two states meet, with the carrier at its band's edge. Tunnelling or a crossing off the line can make a real activation energy far lower, and a repulsive centre's field adds to it. Marcus's is (released − λ)²/4λ, for the mean relaxation energy λ, where the two are within twofold. A capture is inverted if it releases more than the final charge's relaxation energy. Light's energies are vertical ones, between the level and that band's edge. They're given where they lie in the gap and both charges keep the carrier on the defect, and don't show that it glows. A width is at half height, for a Gaussian. It takes one vibration along the line for all those in the cell, and so is narrower than they would give wherever soft and stiff ones both take part. A cross-section is for direct capture by many phonons alone, into one final structure, and is the coefficient over √(3kT/m), with the density-of-states mass. It leaves out capture through excited or hydrogen-like states, other vibrations, Auger capture and light, so a real one can be far larger. The carrier is taken to be in its band, though many oxides trap holes by themselves. A host's atom between the sites, with an empty site beside it, has sometimes just swung aside by about 1 Å, with its bonds whole. A small v is a vacancy.", "band_gap_eV": {"HSE06": 3.14, "DD-r²SCAN": 3.5, "HISS": 3.68, "r²SCAN": 2.61}, "level_above_valence_band_eV": {"HSE06": 2.17, "DD-r²SCAN": 2.28, "HISS": 2.56, "r²SCAN": 1.7}, "distance_between_the_minima_u½Å": {"HSE06": 1.39, "DD-r²SCAN": 1.53, "HISS": 1.54, "r²SCAN": 1.39}, "longest_move_of_an_atom_Å": {"HSE06": 0.23, "DD-r²SCAN": 0.25, "HISS": 0.26, "r²SCAN": 0.23}, "part_of_each_relaxation_energy_from_ions_beyond_the_cell_eV": 0.09, "states": [{"charge": 3, "net_spin_μB": 0, "structure_in_HSE06": "One P lies on a 4-fold site of C, with 4 Si at 2.14 to 2.15 Å. One S lies on a 4-fold site of C, with 4 Si at 2.16 to 2.20 Å. Those two atoms are 3.18 Å apart.", "relaxation_energy_eV": {"HSE06": 0.56, "DD-r²SCAN": 0.69, "HISS": 0.72, "r²SCAN": 0.56}, "phonon_energy_meV": {"HSE06": 48, "DD-r²SCAN": 49, "HISS": 50, "r²SCAN": 48}, "Huang_Rhys_factor": {"HSE06": 11.0, "DD-r²SCAN": 13.0, "HISS": 13.0, "r²SCAN": 11.0}}, {"charge": 2, "net_spin_μB": 1, "structure_in_HSE06": "One P lies on a 4-fold site of C, with 4 Si at 2.10 to 2.15 Å. One S lies on a 4-fold site of C, with 4 Si at 2.18 to 2.32 Å. Those two atoms are 3.12 Å apart.", "relaxation_is_a_rough_one_from_an_extended_curve_in": "HSE06, DD-r²SCAN, HISS and r²SCAN", "relaxation_energy_eV": {"HSE06": 0.28, "DD-r²SCAN": 0.4, "HISS": 0.4, "r²SCAN": 0.28}, "phonon_energy_meV": {"HSE06": 33, "DD-r²SCAN": 37, "HISS": 38, "r²SCAN": 34}, "Huang_Rhys_factor": {"HSE06": 6.4, "DD-r²SCAN": 9.1, "HISS": 9.0, "r²SCAN": 6.5}}], "electron_capture": {"reaction": "P_C–S_C(+3) + e⁻ → P_C–S_C(+2)", "centre": "attractive", "energy_released_eV": {"HSE06": 0.97, "DD-r²SCAN": 1.23, "HISS": 1.12, "r²SCAN": 0.91}, "barrier_rests_on_an_extended_curve_in": "HSE06, DD-r²SCAN, HISS and r²SCAN", "barrier_on_the_curves_eV": {"HSE06": "0.3 to 0.7, by where the extension begins", "DD-r²SCAN": "0.4 to 0.7, by where the extension begins", "HISS": "0.3 to 0.5, by where the extension begins", "r²SCAN": "0.3 to 0.5, by where the extension begins"}, "Marcus's_barrier_eV": {"DD-r²SCAN": 0.21, "HISS": 0.14, "r²SCAN": 0.14}, "absorbed_light_that_frees_the_carrier_eV": {"HSE06": 1.53, "DD-r²SCAN": 1.92, "HISS": 1.84, "r²SCAN": 1.48}, "no_cross_section": "The curves give none."}, "hole_capture": {"reaction": "P_C–S_C(+2) + h⁺ → P_C–S_C(+3)", "centre": "repulsive", "energy_released_eV": {"HSE06": 2.17, "DD-r²SCAN": 2.28, "HISS": 2.56, "r²SCAN": 1.7}, "Marcus's_barrier_eV": {"DD-r²SCAN": 1.37, "HISS": 1.78, "r²SCAN": 0.95}, "emitted_light_eV": {"HSE06": 1.61, "DD-r²SCAN": 1.59, "HISS": 1.84, "r²SCAN": 1.13}, "its_width_at_0_K_eV": {"HSE06": 0.46, "DD-r²SCAN": 0.48, "HISS": 0.5, "r²SCAN": 0.45}, "doubts_on_the_cross_section": "In HSE06 the capture releases over three times its relaxation energy, where one vibration gives far too little, and other routes usually take over. The coupling along the line is very weak, as it is where symmetry forbids it, so other vibrations, or a band just past the edge, may carry the capture. A point charge overstates the repulsion of so heavy or weakly screened a carrier.", "direct_multiphonon_cross_section_at_300_K_cm²": {"HSE06": "under 1e-24", "DD-r²SCAN": "under 1e-24", "HISS": "under 1e-24", "r²SCAN": "under 1e-24"}, "in_HSE06": {"coupling_eV_per_u½Å": 0.004, "coupling_taken_at": "P_C–S_C(+2)", "Sommerfeld_factor_at_300_K": 2.2e-05}}, "agreement_between_methods": {"the_level_lies": {"in the gap's upper half": "HSE06, DD-r²SCAN, HISS and r²SCAN"}, "the_electron's_capture_is": {"inverted": "HSE06, DD-r²SCAN, HISS and r²SCAN"}, "the_hole's_capture_is": {"inverted": "HSE06, DD-r²SCAN, HISS and r²SCAN"}, "range_of_λ_among_the_hybrids_as_percent_of_its_mean": 28}, "atoms_in_HSE06": {"orbital_that_takes_the_carrier": "By Löwdin's projections at x = 0.5 and one k-point, which can make like atoms differ, it has 23% on Si1 (mostly p) and 7% on S1 (mostly s), and 18% on the half of the atoms that is furthest from the defect.", "bonds_and_near_distances_that_change_most_Å_from_+3_to_+2": ["Si1–S1 2.160 → 2.323", "Si1–P1 2.138 → 2.102", "Si8–C2 1.901 → 1.876", "Si9–C1 1.902 → 1.877", "Si10–C2 1.891 → 1.866", "Si11–C1 1.891 → 1.866"], "columns": "atom | place at x = 0, in Å from the defect's middle | move to x = 1, in Å | moments at x = 0 and 1, in μB | Bader charges likewise", "nearest_atoms": ["P1 | 0.78 0.45 1.31 | -0.01 0.00 0.00 | 0.00 0.07 | -2.09 -2.15", "S1 | -0.78 -0.45 -1.31 | 0.05 0.03 0.03 | 0.00 0.04 | -1.62 -1.60", "Si1 | 1.04 0.60 -0.81 | 0.19 0.11 0.08 | 0.00 0.22 | 2.78 2.50", "Si2 | 0.78 2.49 2.00 | 0.00 -0.01 0.00 | 0.00 0.01 | 2.82 2.81", "Si3 | 2.55 -0.56 2.00 | -0.01 0.00 0.00 | 0.00 0.01 | 2.82 2.81", "Si4 | -0.99 -0.57 1.98 | 0.00 0.00 0.01 | 0.00 0.03 | 2.82 2.80", "Si5 | -2.55 0.58 -0.53 | 0.02 -0.02 -0.01 | 0.00 0.01 | 2.85 2.84", "Si6 | -0.77 -2.50 -0.52 | 0.00 0.03 -0.01 | 0.00 0.01 | 2.85 2.84", "Si7 | -0.76 -0.44 -3.51 | 0.00 0.00 0.05 | 0.00 0.01 | 2.86 2.86", "C1 | 0.80 2.31 -1.31 | -0.02 0.03 -0.03 | 0.00 0.03 | -2.85 -2.91", "C2 | 2.40 -0.46 -1.31 | 0.02 -0.04 -0.03 | 0.00 0.04 | -2.85 -2.91", "Si8 | 2.34 -2.23 -0.61 | 0.00 0.00 -0.01 | 0.00 0.02 | 2.86 2.87", "Si9 | -0.76 3.14 -0.61 | 0.00 0.00 -0.01 | 0.00 0.02 | 2.86 2.87", "Si10 | 2.36 -0.44 -3.21 | -0.01 -0.01 0.00 | 0.00 0.01 | 2.88 2.88", "Si11 | 0.80 2.26 -3.21 | -0.01 0.00 0.00 | 0.00 0.01 | 2.88 2.88"]}, "curves_in_HSE06": {"columns": "x | Q in u½Å | the cell's energy in eV above its own minimum, of P_C–S_C(+3) | of P_C–S_C(+2). Brackets mark a point that the curve leaves out, as one charge's electrons are changing their state there or before it, and a dash one that wasn't obtained.", "points": ["-1.99 | -2.76 | 2.627 | (2.779)", "-1.51 | -2.10 | 1.424 | (1.611)", "-1.03 | -1.43 | 0.622 | (0.828)", "-0.53 | -0.73 | 0.154 | (0.364)", "0.00 | 0.00 | 0.000 | (0.160)", "0.25 | 0.35 | 0.032 | 0.102", "0.50 | 0.69 | 0.124 | 0.052", "0.75 | 1.04 | 0.273 | 0.015", "1.00 | 1.39 | 0.475 | 0.000", "1.80 | 2.50 | 1.445 | 0.201", "2.34 | 3.25 | 2.373 | 0.635", "2.91 | 4.04 | 3.600 | 1.428", "3.48 | 4.83 | 5.121 | 2.626"]}, "host_crystal": {"primitive_cell_Å": ["3.0779 0.0000 0.0000", "-1.5390 2.6655 0.0000", "0.0000 0.0000 10.0772"], "supercell_matrix": [[0, 4, 0], [2, -1, -1], [-5, -2, 0]], "nearest_image_Å": 12.3, "means_over_directions_in_r²SCAN": {"optical_permittivity": 6.64, "static_permittivity": 10.0, "mean_longitudinal_optical_phonon_meV": 121}, "masses_of_one_band_and_valley_in_HSE06": {"electron": {"density_of_states": 0.35, "harmonic_mean": 0.34}, "hole": {"density_of_states": 1.6, "harmonic_mean": 0.68}}}, "notes_on_the_results": {"notes_with_values_in_HSE06_unless_they_name_another_method": ["In the search for starts this pair at +3 and +2 lay above its separated parts at every Fermi level, so there it isn't bound, and would last only while they can't move."]}, "run_times": ["HSE06 relaxation and search for lower electronic states in our DFT code, 3 runs (160 atoms): 19 to 24 s each on one H100.", "HSE06 in our DFT code: both charges' relaxations, the points of both curves, and the searches for lower electronic states (160 atoms): 189 s on one H100.", "HSE06 relaxation of the perfect supercell, and band edges in the primitive cell, in our DFT code (160 atoms): 12 s on one H200.", "HSE06 electron–phonon couplings with the band edges in our DFT code (160 atoms): 91 s on one H100.", "DD-r²SCAN in our DFT code: both charges' relaxations, the points of both curves, and the searches for lower electronic states (160 atoms): 216 s on one H100.", "DD-r²SCAN relaxation of the perfect supercell, and band edges in the primitive cell, in our DFT code (160 atoms): 15 s on one H100.", "HISS in our DFT code: both charges' relaxations, the points of both curves, and the searches for lower electronic states (160 atoms): 240 s on one H100.", "HISS relaxation of the perfect supercell, and band edges in the primitive cell, in our DFT code (160 atoms): 33 s on one H200.", "r²SCAN in our DFT code: both charges' relaxations, the points of both curves, and the searches for lower electronic states (160 atoms): 904 s on 32 vCPUs (AMD EPYC 9755).", "r²SCAN relaxation of the perfect supercell, and band edges in the primitive cell, in our DFT code (160 atoms): 17 s on 32 vCPUs (AMD EPYC)."]}